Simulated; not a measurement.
{"formula": "Pd", "space_group": "R-3m", "property": "magnetic moments under pressure", "method": {"name": "r²SCAN, from cells of slightly less and more volume with the shape and atoms relaxed, at 0 K", "program": "dft", "known_error": "In our tests of r²SCAN on three strongly magnetic metals, the net moment's fall with pressure was within 12% of the measured one in two of them, but three times too small in YFe₂, and in 29 crystals whose d ln m/d ln V was 1 or more, another meta-GGA found no magnetic order in half, and typically differed by a factor of two in the rest."}, "caution": "The crystal's structure or ground state is in some doubt; see the notes after the results.", "structure": {"cell": {"a": 2.757, "c": 20.512}, "sites": [["Pd", "3a", 0, 0, 0], ["Pd", "6c", 0, 0, 0.2225]], "relaxed_in": "r²SCAN", "starting_structure": "a calculated one from the Alexandria database"}, "values": {"log_moment_slope_with_log_volume": 0.18, "hydrostatic_bulk_modulus_GPa": 182}, "measured": ["Measured on Pd (Fm-3m): bulk modulus 182 GPa (293 K).", "Measured on Pd (fcc, Fm-3m): bulk modulus 180.8 GPa.", "Measured on Pd (Fm-3m): bulk modulus 176 GPa (polycrystal)."], "ground_state": {"method": "r²SCAN", "program": "dft", "energy_above_hull_meV_per_atom": 19, "magnetic_order": "ferromagnetic"}, "notes_on_the_results": {"notes": ["With 2% less and more volume (steps of 0.02 in ln V), and the shape and atoms relaxed, in the same magnetic order, the pressure changes by +3.85 and −3.44 GPa, which is a bulk modulus of 182 GPa. Each 1% of volume changes a by 0.32% and c by 0.36%.", "The integral of the spin density's size, which is 0.46 μB per atom, changes by −0.36% when squeezed and by +0.34% when stretched, so d ln m/d ln V is 0.18. The net moment doesn't change.", "The remaining notes are on the crystal's structure and ground state.", "Another structure of this formula, a measured one (COD 9008478) in space group Fm-3m, lies 18 meV per atom below the crystal.", "DFT often gives a metal weak moments that the real one lacks, so this one's may not be real."]}, "run_times": {"this_property": ["r²SCAN relaxation in a fixed cell, 7 runs (3 atoms, 5,488 k-points, spin-polarised): from 13 s (1 step) to 23 s (3 steps) on 16 vCPUs (AMD EPYC), summing to 1.9 min."]}}